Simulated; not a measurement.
{"formula": "Sm2ErYP4", "space_group": "P2/m", "property": "vacancy", "of": {"defect": "Sm vacancy", "site": ["Sm", "1f", 0, 0.5, 0.5], "charge": 0}, "method": {"name": "r²SCAN supercell, relaxed in a fixed cell", "program": "our DFT code", "known_error": "In 25 pure metals the vacancy's energy was 0.3 eV from the measured one on average and up to 1.1 eV off; no alloy or metallic compound was checked, and of magnetic compounds only two oxides, whose O vacancies were 0.3 and 0.9 eV too high."}, "notes": ["It is in a supercell of 48 atoms that repeats every 10.7 Å.", "Its cell was run without spin, so no moment was looked for. The defect shifts the Fermi level of so small a cell, so the energy can lie 0.5 eV above a lone defect's.", "In the compound the chemical potential of Sm is at most its element's, and wherever it is lower, the vacancy costs less by as much.", "An element's sites are numbered in the order in which the structure lists them.", "The remaining notes are on the crystal's structure and ground state.", "Sm and Er are calculated as trivalent, with their 4f electrons held in the core, so those moments and levels are left out. Their PAW files are pslibrary's, regenerated with an added f projector that was set by agreement with VASP."], "values": {"formation_energy_with_its_atom_put_in_its_element_eV": 7.52, "the_same_with_no_atom_moved_eV": 7.75, "element_as": "rhombohedral Sm (space group R-3m)", "change_of_net_moment_without_4f_moments_muB": null}, "structure": {"cell": {"a": 7.015, "b": 4.051, "c": 7.016, "beta": 109.48}, "sites": [["Sm", "1a", 0, 0, 0], ["Sm", "1f", 0, 0.5, 0.5], ["Er", "1e", 0.5, 0.5, 0], ["Y", "1g", 0.5, 0, 0.5], ["P", "2m", 0.2576, 0, 0.754], ["P", "2n", 0.2565, 0.5, 0.2507]], "relaxed_in": "r²SCAN", "starting_structure": "a calculated one from the Alexandria database"}, "ground_state": {"method": "r²SCAN", "program": "our DFT code", "energy_above_hull_meV_per_atom": 5, "magnetic_order_without_4f_moments": "none"}, "notes_on_the_results": {"notes": ["Of the sites that DFT relaxed, the cheapest is Sm2.", "Relaxing moves the nearest atoms: 6 P by 0.08 Å outwards.", "A learned potential (PET-OMat) gave DFT its first guesses. It also pushed the atoms around this vacancy to look for other minima, and the lowest that it reached in that way led DFT to a higher form. Also relaxed: Sm1, 0.07 eV higher (its largest move is P's 0.07 Å); Sm2 from a pushed guess, 0.44 eV higher (its largest move is P's 2.33 Å and its shortest new contact is P–P at 2.26 Å). Part of that comparison is only on the relaxation's coarser k-points.", "The 4f electrons of Sm and Er are held in the core, so their moments are left out, and their number can't change beside a vacancy."]}, "run_times": {"this_property": ["The learned potential PET-OMat, relaxations of a supercell with a vacancy (47 atoms, 2 defect positions): 33 s on 16 vCPUs (AMD EPYC).", "Our DFT code, r²SCAN relaxation in a fixed cell, 4 runs (18 k-points): from 40 s (47 atoms, 4 steps) to 1.7 min (47 atoms, 6 steps) on 16 vCPUs (Intel Xeon), summing to 4.1 min.", "Our DFT code, r²SCAN single point, 5 runs: from 26 s (47 atoms, 18 k-points) to 3.8 min (47 atoms, 144 k-points) on 16 vCPUs (Intel Xeon), summing to 8.9 min.", "Our DFT code, r²SCAN single point (8 atoms, 108 k-points): 18 s on 4 vCPUs (Intel Xeon).", "Together these used 3.6 vCPU-hours.", "Its runs, timed or not, include those on the perfect crystal, but not any shared ones behind its element's energy."]}}